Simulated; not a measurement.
{"formula": "Cu3Mg(OH)6Cl2", "space_group": "P-3m1", "property": "relaxed structure and ground state", "method": {"name": "BLYP", "program": "dft", "in_general": "The crystal is relaxed with density functional theory in a plane-wave PAW code, using BLYP, a GGA functional, with spin. DFT starts from a learned potential's guess (PET-MAD or PET-OMat) where that lies near the starting structure, and from the starting structure too where the guess goes far. A few collinear magnetic orders are tried wherever a moment survives, and the relaxation keeps the starting symmetry unless such an order lowers it. All this is at 0 K, for perfectly ordered crystals, without zero-point energy, spin–orbit coupling, a Hubbard U or long-range dispersion forces."}, "caution": "Some of these results are doubtful; see the notes after them.", "values": {"volume_Å3_per_atom": 11.82, "density_g_per_cm3": 3.03, "formation_energy_eV_per_atom": -1.064, "band_gap_eV": 0.79, "least_direct_gap_eV": 0.84, "magnetic_order": "antiferromagnetic", "net_spin_moment_μB_per_formula_unit": 0.0, "largest_atomic_spin_moment_μB": 0.6}, "structure": {"cell": {"a": 6.413, "c": 5.973}, "sites": [["Cu", "3e", 0.5, 0, 0], ["Mg", "1a", 0, 0, 0], ["O", "6i", 0.1763, 0.8237, 0.1494], ["H", "6i", 0.2005, 0.7995, 0.3078], ["Cl", "2d", "1/3", "2/3", 0.6115]], "relaxed_in": "BLYP", "starting_structure": "a measured one from the Crystallography Open Database", "before_relaxation": {"space_group": "P-3m1", "cell": {"a": 6.273, "c": 5.747}, "sites": [["Cu", "3e", 0.5, 0, 0], ["Mg", "1a", 0, 0, 0], ["O", "6i", 0.1759, 0.8241, 0.1558], ["H", "6i", 0.203, 0.797, 0.283], ["Cl", "2d", "1/3", "2/3", 0.6364]]}}, "measured": ["Measured at 293 K: a = 6.273 Å and c = 5.747 Å (Malcherek and Schlüter, Acta Crystallographica B, 2007; COD 2102738). The relaxed volume is 8.6% larger. In the measured cell, the relaxed fractional coordinates put every atom within 0.15 Å of its measured place."], "notes_on_the_results": {"notes": ["Relaxed Cu₃Mg(OH)₆Cl₂: space group P-3m1, 18 atoms in the primitive cell, 11.82 Å³ per atom, 3.03 g/cm³", "Neighbours: Cu has 4 O at 2.01 Å and 2 Cl at 2.97 Å [CuO₄Cl₂ octahedron, uneven bonds, angles 83 to 97°]. Mg has 6 O at 2.15 Å. O has 1 H at 0.98 Å, 2 Cu at 2.01 Å and 1 Mg at 2.15 Å. H has 1 O at 0.98 Å, and faces 1 Cl at 2.34 Å (O–H···Cl 157°). Cl has 3 H at 2.34 Å on other atoms and 3 Cu at 2.97 Å. The shortest Cu–Cu distance is 3.21 Å and Cu–Mg 3.21 Å.", "The strongest bonds, judged by their lengths, form layers, and the shortest contact between those is H–Cl at 2.34 Å. Between atoms other than H it is O–Cl at 3.26 Å.", "DFT ends in this structure both from the starting structure and from a learned potential's guess.", "Formation energy: −1.064 eV per atom, from fcc Cu (space group Fm-3m), hcp Mg (space group P6_3/mmc), O₂ molecules, H₂ molecules and Cl₂ molecules.", "Magnetism: antiferromagnetic, with no net moment. Spins are opposed in 2/3 of the Cu–Cu pairs at 3.21 Å. The moments within atomic spheres, whose radii are about 0.4 of each atom's shortest bond and so grow with it, are Cu ±0.59; O ±0.07 and 0.00 μB.", "This is the lowest state found from eight collinear starts. On the structure relaxed from parallel spins, rougher runs with fewer k-points give the states these energies in meV per Cu, by the share of Cu–Cu pairs that are opposed: this order (2/3 at 3.20 Å, 1/3 at 5.55 Å and all at 5.97 Å), −2.7; 2/3 at 3.20 Å, 1/3 at 5.55 Å and none at 5.97 Å, −2.7; 1/3 at 3.20 Å, 2/3 at 5.55 Å and none at 5.97 Å, −2.3; 2/3 at 3.20 Å, 2/3 at 5.55 Å and all at 5.97 Å, −1.0; parallel, 0. With each relaxed and with the full k-points, this state lies 3.7 meV per Cu below parallel spins. The list leaves out further states, from −0.9 up.", "This order shifts atoms by up to 0.02 Å, which is averaged out in the structure above.", "Band gap (BLYP): 0.79 eV, indirect. The least direct gap is 0.84 eV. That is in the zone of the magnetic cell, which is twice as large as the crystal's primitive cell and folds its bands."]}, "run_times": {"this_calculation": ["BLYP single point, 9 runs: from 4 s (18 atoms, 80 k-points, light settings) to 40 s (18 atoms, 288 k-points, spin-polarised) on 4 vCPUs (AMD EPYC), summing to 2.4 min.", "BLYP single point, 4 runs (36 atoms, spin-polarised, light settings): from 5 s (36 k-points) to 27 s (40 k-points) on 16 vCPUs (AMD EPYC), summing to 47 s.", "BLYP relaxation, 6 runs (spin-polarised): from 6 s (18 atoms, 288 k-points, 2 steps) to 33 s (36 atoms, 45 k-points, 6 steps) on 16 vCPUs, summing to 2.0 min.", "BLYP relaxation (18 atoms, 4×4×4 k-mesh, spin-polarised, 8 steps): 41 s on 4 vCPUs (AMD EPYC).", "BLYP single point with band energies, 2 runs (36 atoms, 144 k-points, spin-polarised): 59 s (bands at 23 k-points) and 2.8 min (bands at 103 k-points) on 16 vCPUs (Intel Xeon).", "Together these used 1.9 vCPU-hours."]}}